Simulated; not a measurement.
{"formula": "Cs2Au2ThSe4", "space_group": "C2/m", "property": "spin–orbit splittings at the band edges", "method": {"name": "r²SCAN with spin–orbit coupling", "program": "dft", "known_error": "In our tests on 11 semiconductors with no atom heavier than tellurium, r²SCAN's split-off energies were typically 5% under the measured ones (in Carrier and Wei, arXiv:cond-mat/0403409), while its gaps are usually too narrow, and its spin splittings have had only one test against measurement (Sakano et al., arXiv:1205.3005)."}, "notes": ["The bands, and so the gap, were made self-consistent with spin–orbit coupling, with no atom moved.", "The crystal has an inversion, which with time reversal keeps every level twofold, so no band's spins are split.", "The remaining notes are on the crystal's structure and ground state.", "The gap in r²SCAN+rVV10 is typically 20 to 30% too narrow, by our tests."], "caution": "The crystal's structure or ground state is in some doubt; see the notes after the results.", "values": {"r²SCAN_gap_without_the_coupling_eV": 1.26, "r²SCAN_gap_with_the_coupling_eV": 1.24, "valence_top_at": "Γ", "conduction_bottom_at": "Γ", "valence_spin_splitting_meV": 0, "valence_spin_splitting_coefficient_α_eV_Å": 0, "conduction_spin_splitting_meV": 0, "conduction_spin_splitting_coefficient_α_eV_Å": 0}, "structure": {"cell": {"a": 16.021, "b": 4.357, "c": 8.287, "beta": 108.5}, "sites": [["Cs", "4i", 0.1399, 0, 0.5835], ["Au", "4i", 0.344, 0, 1.0025], ["Th", "2a", 0, 0, 0], ["Se", "4i", 0.193, 0, 0.1729], ["Se", "4i", 0.5066, 0, 0.758]], "relaxed_in": "r²SCAN+rVV10", "starting_structure": "a calculated one from the Alexandria database"}, "ground_state": {"method": "r²SCAN+rVV10", "program": "dft", "energy_above_hull_meV_per_atom": 59, "magnetic_order": "none"}, "notes_on_the_results": {"notes": ["Without the coupling, neither edge is a threefold level that lies clear of the other bands, so no split-off energy is given.", "The remaining notes are on the crystal's structure and ground state.", "The crystal's relaxation moved far from the starting structure."]}, "run_times": {"this_property": ["r²SCAN single point, 2 runs (9 atoms): 9 s (36 k-points) and 28 s (144 k-points) on 4 vCPUs (Intel Xeon).", "r²SCAN single point with band energies (9 atoms, 36 k-points, bands at 85 k-points): 15 s on 16 vCPUs (Intel Xeon).", "r²SCAN single point with band energies (9 atoms, 36 k-points, bands at 5 k-points): 24 s on 4 vCPUs (Intel Xeon).", "r²SCAN+SOC single point with band energies (9 atoms, 36 k-points, with a search for the band edges over many further k-points): 10 s on 16 vCPUs (Intel Xeon).", "Together these used 11 vCPU-minutes."]}}